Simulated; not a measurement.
{"formula": "HfTiCo2Sb2", "space_group": "Pm", "property": "effective masses", "method": {"name": "r²SCAN without spin–orbit coupling or phonons, as the bare bands' conductivity masses, averaged over each edge's carriers at 300 K", "program": "The DFT code and BoltzTraP2 26.3.1", "known_error": "We have no test on the edges of a gap that may lie between d levels, whose masses depend strongly on the functional."}, "notes": ["A carrier's mass is the harmonic mean over directions.", "The distance to the next band is the least at one k-point, among the states within 0.1 eV of the edge.", "Coordinates of k are in the reciprocal axes of the conventional cell.", "The remaining notes are on the crystal's structure and ground state.", "r²SCAN puts the magnetic metals Cr, Fe and Co too low in energy beside many of their compounds, so one that has been made can seem unstable, most of all where that element is among its competing phases.", "The gap in r²SCAN is typically 20 to 30% too narrow, by our tests."], "caution": "Some of these results are doubtful; see the notes after them.", "structure": {"cell": {"a": 8.407, "b": 4.205, "c": 12.608, "beta": 109.46}, "sites": [["Hf", "1a", 0, 0, 0], ["Hf", "1a", 0.2498, 0, 0.4984], ["Hf", "1a", 0.502, 0, 0.0013], ["Hf", "1b", 0.1242, 0.5, 0.7482], ["Ti", "1a", 0.7509, 0, 0.5003], ["Ti", "1b", 0.376, 0.5, 0.2514], ["Ti", "1b", 0.6269, 0.5, 0.7504], ["Ti", "1b", 0.8761, 0.5, 0.2501], ["Co", "1a", 0.0563, 0, 0.6211], ["Co", "1a", 0.3161, 0, 0.1292], ["Co", "1a", 0.5669, 0, 0.625], ["Co", "1a", 0.8148, 0, 0.1298], ["Co", "1b", 0.1873, 0.5, 0.3711], ["Co", "1b", 0.4418, 0.5, 0.873], ["Co", "1b", 0.687, 0.5, 0.3752], ["Co", "1b", 0.9326, 0.5, 0.8732], ["Sb", "1a", 0.1258, 0, 0.2498], ["Sb", "1a", 0.3797, 0, 0.7485], ["Sb", "1a", 0.6273, 0, 0.254], ["Sb", "1a", 0.8704, 0, 0.7476], ["Sb", "1b", 0.2521, 0.5, 0.0025], ["Sb", "1b", 0.505, 0.5, 0.5001], ["Sb", "1b", 0.7515, 0.5, 0.0019], ["Sb", "1b", 0.9942, 0.5, 0.4957]], "relaxed_in": "r²SCAN", "starting_structure": "a calculated one from the Open Quantum Materials Database"}, "values": {"electron_mass_mₑ": 1.7, "electron_masses_by_direction_mₑ": {"at 4° from the normal to the ab plane": 1.6, "at 4° from a": 1.7, "along b": 1.7}, "electron_density_of_states_mass_mₑ": 3.8, "effective_density_of_conduction_states_at_300_K_per_cm3": 1.9e+20, "conduction_bottom_at": "zone-boundary point k = (0, 0.5, 0.5)", "distance_to_the_next_conduction_band_eV": 0.0, "hole_mass_mₑ": 1.5, "hole_masses_by_direction_mₑ": {"along a": 1.2, "along b": 1.4, "normal to the ab plane": 1.9}, "hole_density_of_states_mass_mₑ": 4.4, "effective_density_of_valence_states_at_300_K_per_cm3": 2.3e+20, "valence_top_at": "zone-boundary point k = (0, 0.5, 0)", "distance_to_the_next_valence_band_eV": 0.0}, "ground_state": {"method": "r²SCAN", "program": "dft", "energy_above_hull_meV_per_atom": 9, "magnetic_order": "none"}, "notes_on_the_results": {"notes": ["Two bands meet at the conduction bottom, to within 5 meV.", "HSE06 puts the conduction bottom at Γ, so the electrons' masses may differ from these.", "HSE06 puts the valence top at Γ, so the holes' masses may differ from these."]}, "run_times": {"this_property": ["r²SCAN single point with band energies, 6 runs (24 atoms, 24 k-points): from 33 s (bands at 42 k-points) to 3.3 min (bands at 320 k-points) on 16 vCPUs, summing to 15 min.", "BoltzTraP2, band interpolation and Boltzmann transport (24 atoms, 17 bands, 809 irreducible k-points): 25 s on 4 vCPUs (Intel Xeon).", "Together these used 4.0 vCPU-hours."]}}